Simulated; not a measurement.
{"formula": "SrNiF4", "space_group": "Cmc2_1", "property": "effective masses", "method": {"name": "r²SCAN+U without spin–orbit coupling or phonons, as the bare bands' conductivity masses, averaged over each edge's carriers at 300 K", "program": "The DFT code and BoltzTraP2 26.3.1"}, "notes": ["A carrier's mass is the harmonic mean over directions.", "The distance to the next band is the least at one k-point, among the states within 0.1 eV of the edge.", "The moments are held in their order, which a real crystal may have lost at 300 K. Another order, even of nearly the same energy, can halve or double a heavy mass.", "Values are capped at 50 mₑ. A heavier mass is only rough, and the interpolation's noise can make it far too light.", "These masses can depend strongly on the U, and with the same U two codes differed by a quarter in one of our tests. Real carriers in such a crystal may hop as small polarons, which are left out.", "The remaining notes are on the crystal's structure and ground state.", "In our tests on five chlorides and bromides, the gap in r²SCAN with a U was up to 1.5 eV too narrow. We have tested no fluoride, whose gap may be several eV too narrow.", "r²SCAN+U can choose the wrong magnetic order, or give one to a crystal that really has none."], "caution": "Some of these results are doubtful; see the notes after them.", "structure": {"cell": {"a": 4, "b": 14.393, "c": 5.588}, "sites": [["Sr", "4a", 0, 0.1558, 0], ["Ni", "4a", 0, 0.4129, 0.0545], ["F", "4a", 0, 0.0863, 0.5695], ["F", "4a", 0, 0.2962, 0.2499], ["F", "4a", 0, 0.3364, 0.7624], ["F", "4a", 0, 0.4656, 0.3906]], "relaxed_in": "r²SCAN+U (U = 2.4 eV on Ni)", "starting_structure": "a calculated one from the Materials Project"}, "values": {"electron_mass_mₑ": 14, "electron_masses_by_direction_mₑ": {"along a": 5.8, "along c": 24, "along b": "over 50"}, "electron_density_of_states_mass_mₑ": 15, "effective_density_of_conduction_states_at_300_K_per_cm3": 1.4e+21, "distance_to_the_next_conduction_band_of_its_spin_eV": 0.0, "hole_mass_mₑ": 16, "hole_masses_by_direction_mₑ": {"along c": 5.9, "along b": "over 50", "along a": "over 50"}, "hole_density_of_states_mass_mₑ": 16, "effective_density_of_valence_states_at_300_K_per_cm3": 1.6e+21, "distance_to_the_next_valence_band_of_its_spin_eV": 0.0}, "ground_state": {"method": "r²SCAN+U", "program": "dft", "energy_above_hull_meV_per_atom": 14, "magnetic_order": "antiferromagnetic"}, "notes_on_the_results": {"notes": ["Electrons: 5.76 mₑ along a, 23.5 along c and 400 along b, with a harmonic mean of 13.7. Their density-of-states mass, with all bands and valleys, is 14.9 mₑ. At the edge's own wavevector, the next band of its spin lies 0.20 eV higher. Among the states within 0.1 eV of the edge, that vertical distance falls to zero.", "Holes: 5.86 mₑ along c, 90 along b and over 190 along a, with a harmonic mean of 16.0. Their density-of-states mass, with all bands and valleys, is 15.9 mₑ. At the edge's own wavevector, the next band of its spin lies 0.04 eV lower. Among the states within 0.1 eV of the edge, that vertical distance falls to zero.", "The magnetic cell is twice as large as the crystal's primitive cell. That folds the bands, so the next band can be the same one, brought from another wavevector."], "on_the_method": {"known_error": "We have no test on magnets or on bands as narrow as its electrons' and holes', whose masses depend strongly on the functional and the U, and whose real carriers often hop as small polarons."}}, "run_times": {"this_property": ["r²SCAN+U single point with band energies, 5 runs (24 atoms, 120 k-points, spin-polarised): from 44 s (bands at 55 k-points) to 3.2 min (bands at 320 k-points) on 16 vCPUs (AMD EPYC), summing to 8.7 min.", "BoltzTraP2, band interpolation and Boltzmann transport (24 atoms, 24 bands, 362 irreducible k-points): 9 s on 4 vCPUs (AMD EPYC).", "Together these used 2.3 vCPU-hours."]}}